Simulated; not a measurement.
{"fragment": "Ni(CH2CHCH2)2", "formula": "NiC6H10", "face": "NiSi(010)", "about": "Part of a network of reactions for the thermal atomic layer deposition of NiSi on itself. The slab was cut from the crystal at rev-vdW-DF2's lattice (a = 5.156, b = 3.364, c = 5.600 Å), and is 6.7 Å thick, with its lowest 40% of atoms held and Ni and Si outermost. In rev-vdW-DF2 its surface energy is 16% above that of the lowest face that was tried, (111), at chemical potentials midway between those of the film's equilibria with its two neighbouring solids. In rev-vdW-DF2's tests of this slab with Cl, CO and an adatom, a finer k-mesh than the energies' moved an energy of adsorption by up to 0.01 eV (0.9%), a wider cell (where the site was the same) by 0.05 eV (3.9%), and more held layers by 0.03 eV (2.3%), where the percentages are of those energies' mean size. Large adsorbates in the wide cell also shift the top atoms sideways, by up to 0.5 Å, which those tests don't cover. ", "method": "Plane-wave PAW DFT. rev-vdW-DF2 made the structures and vibrations, from starts that learned potentials proposed, and r²SCAN+rVV10, optB88-vdW and RPBE are single points on those structures. optB88-vdW is close kin to rev-vdW-DF2, so their agreement shows little, and RPBE has no dispersion, so it binds large fragments too weakly. A star marks what is adsorbed. Each fragment is alone in its cell on a clean face, where a film that grows is crowded and rough. Energies are electronic, with no zero-point energy unless they say so. The slab is Ni40Si40, with its lowest 32 atoms held, in a cell of 1.16 nm² by 22.5 Å, with a dipole correction. Its k-mesh is 2×2 shifted for structures and 3×3 shifted for energies, which are extrapolated from a Gaussian smearing of 0.2 eV. Each energy had a search for lower electronic states. rev-vdW-DF2's also tested for a magnet, and the other methods have spin only where it found one. Free molecules and solids were relaxed in rev-vdW-DF2 too, in cells and meshes of their own, and each method has one cutoff for them and the slab. Atoms count as bonded within 1.22 times the sum of their covalent radii plus 0.1 Å, and hollows of different stacking aren't told apart. Wavenumbers are with the slab held still, so by the reduced mass the stretch of a bond to one of its atoms is too low, by up to about half where that atom is much the lighter.", "search": "The learned potential PET-MAD relaxed 112 starts, which were made by bringing the free molecule down onto the face, and as that could put its centre on the slab, 72 more that were docked. It then tried 96 changes to the lowest. Another learned potential relaxed 144 more starts. DFT relaxed 5 of the proposed structures.", "known_errors": ["Against 9 binding energies of H, O and small molecules on Ru, Rh and Ir, derived from measurements, the mean absolute error was 0.33 eV (29% of the mean size) in rev-vdW-DF2, 0.49 (43%) in r²SCAN+rVV10, 0.33 (29%) in optB88-vdW and 0.29 (25%) in RPBE. In rev-vdW-DF2, all of them were too strong. RPBE's error is mostly that of NH₃ and two alkanes, which it binds too weakly or not at all. In rev-vdW-DF2, 7 differences between them of over 0.2 eV (0.61 on average) were 25% off, and 100% had the right sign. So rev-vdW-DF2 missed our pass mark (0.2 eV and 25%, with differences under 50% off and 85% right in sign). Trends between faces are barely tested. No measured case had a halogen, a precursor or a large ligand, or was on Mo or a compound.", "In all 26 whole reactions that were checked against tabulated enthalpies (of metal halides, carbonyls and RuO₄), all four methods put the way from the gaseous precursor to the film too far uphill, by a mean 1.6 to 1.9 eV a molecule (47% to 57% of the mean size). Their spread doesn't show this error, and how it's shared among the steps is unknown.", "A random 75 early fragments were searched again, about three times as hard and from another seed. In rev-vdW-DF2 that found a state over 0.1 eV lower (3% of a mean formation energy) in 6 of them, by at most 0.8 eV. The larger ones among them had had about 50 to 65 starts on PET-MAD, where later ones have 112."], "first_starts_that_became_something_else_on_PET-MAD": {"Ni(CH2CHCH2)* + CH2CHCH2*": 4}, "adsorption_energy_eV": {"reaction": "Ni(CH2CHCH2)2(g) → Ni(CH2CHCH2)2*", "rev-vdW-DF2": -3.43, "r²SCAN+rVV10": -4.0, "optB88-vdW": -3.36, "RPBE": -1.68, "range": "2.32 eV, 74% of their mean size (0.64 eV without RPBE)", "signs": "agree"}, "formation_energy_eV": {"reaction": "Ni(solid) + 6 CH4(g) → Ni(CH2CHCH2)2* + 7 H2(g)", "rev-vdW-DF2": 3.88, "r²SCAN+rVV10": 4.07, "optB88-vdW": 3.91, "RPBE": 6.07, "range": "2.19 eV, 49% of their mean size (0.19 eV without RPBE)", "signs": "agree"}, "desorption": {"about": "Whole, by detailed balance with an ideal gas, assuming that every collision sticks with no barrier, on 15 sites a nm². It may react sooner. The adsorbate's atoms vibrate harmonically on a rigid slab, with imaginary modes and those under 50 cm⁻¹ raised to that, which understates the entropy of what is loosely bound.", "°C": [200, 300, 400], "rev-vdW-DF2_zero_point_change_on_adsorbing_eV": -0.0, "free_energy_of_adsorption_at_10_Pa_eV": {"rev-vdW-DF2": [-1.96, -1.65, -1.35], "r²SCAN+rVV10": [-2.53, -2.22, -1.92], "optB88-vdW": [-1.89, -1.58, -1.28], "RPBE": [-0.21, 0.09, 0.4]}, "log10_rate_constant_per_s": {"rev-vdW-DF2": [-17.1, -10.8, -6.4], "r²SCAN+rVV10": [-23.1, -15.8, -10.6], "optB88-vdW": [-16.3, -10.1, -5.8], "RPBE": [1.5, 4.6, 6.7], "range": [24.6, 20.4, 17.3], "range_without_RPBE": [6.8, 5.7, 4.8]}}, "in_rev-vdW-DF2": {"bonded": "Ni to 2 Ni and 2 Si; C to 1 Si (×3)", "bonds_to_the_slab_Å": {"Ni1–Si(s)": [2.16, 2.37], "Ni1–Ni(s)": [2.44, 2.65], "C2–Si(s)": [1.94], "C13–Si(s)": [1.96], "C15–Si(s)": [1.94]}, "own_bonds_Å": {"Ni1–C5": 2.05, "C2–C5": 1.51, "Ni1–C7": 2.08, "C5–C7": 1.4, "Ni1–C10": 2.03, "C10–C13": 1.51, "C13–C15": 1.54}, "bader_charge_e": -2.01, "bader_charges_e": {"Ni1": -0.0, "C2": -0.61, "C5": -0.08, "C7": -0.16, "C10": -0.16, "C13": -0.54, "C15": -0.61}, "work_function_eV": {"clean": 5.01, "with_it": 4.32}, "d_band_centre_of_the_bonded_atoms_when_clean_eV": -2.02, "largest_move_of_a_slab_atom_Å": 0.31, "wavenumbers_cm-1": "96 110 139 145 153 185 223 229 250 353 361 388 427 432 516 546 551 674 685 689 703 837 855 868 878 923 995 1007 1022 1040 1088 1114 1146 1153 1214 1254 1350 1368 1369 1374 1459 2793 2883 2913 2928 2955 2968 2971 3002 3026 3086", "poses_and_their_eV_above_it_on_the_structures_mesh": [["Ni to 2 Ni and 2 Si; C to 1 Si (×3)", 0.0], ["Ni to 1 Ni and 2 Si; C to 1 Ni; C to 1 Si (×2)", 0.56], ["Ni to 2 Ni and 2 Si; C to 1 Si (×2)", 0.62]], "structure_Å": "Ni1 0.00 0.00 1.09; C2 0.04 2.84 1.93; H3 -0.54 3.56 2.53; H4 1.10 3.17 1.95; C5 -0.08 1.46 2.53; H6 0.69 1.18 3.25; C7 -1.30 0.75 2.54; H8 -2.21 1.23 2.19; H9 -1.44 -0.08 3.25; C10 1.15 -1.42 1.97; H11 1.30 -1.06 3.01; H12 2.14 -1.64 1.52; C13 0.19 -2.57 1.80; H14 -0.62 -2.50 2.54; C15 0.77 -4.00 1.81; H16 1.53 -4.12 2.61; H17 -0.03 -4.72 2.03; Ni(s) 0.26 -0.45 -1.51; Si(s) 1.82 0.50 0.04; Si(s) -0.64 -2.06 0.11; Ni(s) -2.17 -0.28 0.01; Si(s) -0.59 3.07 0.12; Si(s) 1.58 -4.44 0.11"}, "doubts": ["Some of these results are doubtful; see the notes after them."], "notes_on_the_results": {"doubts": ["In DFT 1 of its 5 starts didn't stay whole, and the lowest of those became Ni(CH2CHCH2)* + CH2CHCH2*, so this minimum may be a high and short-lived one, whose energy is no guide to how strongly the face binds it."]}, "run_times": ["a search for a fragment's poses with the learned potential PET-MAD (97 atoms): 1,145 s on 16 vCPUs (AMD EPYC).", "relaxations with a learned potential, and not DFT (97 atoms): 33 s on one shared H100.", "rev-vdW-DF2 relaxation of a slab, 6 runs (80 to 97 atoms): 40 to 283 s each on 16 vCPUs (AMD EPYC, Intel Xeon).", "rev-vdW-DF2 single point on a slab, with a search for lower electronic states, 3 runs (80 to 97 atoms): 25 to 499 s each on 16 vCPUs (AMD EPYC, Intel Xeon).", "r²SCAN+rVV10 single point on a slab, with a search for lower electronic states, 2 runs (80 to 97 atoms): 243 to 437 s each on 16 vCPUs (Intel Xeon).", "optB88-vdW single point on a slab, with a search for lower electronic states, 2 runs (80 to 97 atoms): 48 to 163 s each on 16 vCPUs (Intel Xeon).", "RPBE single point on a slab, with a search for lower electronic states, 2 runs (80 to 97 atoms): 28 to 36 s each on 16 vCPUs (AMD EPYC).", "rev-vdW-DF2 force constants of an adsorbate by finite differences in the DFT code, 3 runs (97 atoms): 724 to 982 s each on 16 vCPUs (AMD EPYC, Intel Xeon)."]}